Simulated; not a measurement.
{"subject": "A step of wet etching: the Ge–Si bond of Ge(SiH₃)(OH)₂–SiH₃, attacked in water by F⁻, with 6 further water molecules", "context": "The cluster is a free molecule that stands for one site of SiGe, with no lattice to hold it. The etchant is met in ammonium fluoride and buffered HF. Clusters and etchants are crossed systematically, so this needn't be a workable etch, and one step's rate isn't a film's etch rate.", "cluster_smiles": "[OH][Ge:1]([OH])([SiH3])[SiH3:2]", "etchant_smiles": "[F-:3]", "numbered_atoms": "1 is the centre, 2 leaves it, and 3 or an atom like it attacks. Protons on N, O, S and halogens are free to move, so the names are of the starting forms.", "total_charge": -1, "method": {"search": "A learned potential (OrbMol-v2), with a correction for the solvent that we fitted to DFT, searched at random for the complexes, intermediates and saddles, with protons passing directly or by way of the other molecules. It kept only paths on which the named etchant breaks the named bond, though a water may bind the centre too, and which leave the cluster's other bonds whole. So an attack by another of the molecules, on another bond or on a capping group may be faster. Most of that search ran on a quicker network that we taught to copy the potential, which then refined the lowest. All structures are closed shells, so no path by way of radicals, or of the solid's own electrons and holes, was searched.", "structures_and_vibrations": "B3LYP-D4 in PySCF, in a C-PCM continuum of water with SMD's radii (but at least 2 Å for metals), then converged the lowest candidates, followed each saddle downhill to both its ends by relaxations in short steps, and gave the vibrations, by differences of its forces. Its basis is def2-SVP on H to F, and def2-TZVP on heavier atoms without the main groups' f functions, with diffuse functions on N, chalcogens and halogens. Every structure, vibration and energy here is from DFT or beyond. ", "energies": "Final energies are single points by PySCF, in the def2-TZVPD basis with density fitting, in SMD's continuum of water at 25 °C, with SMD18's radii for Br and I and at least 2 Å for each metal. Elements past Kr have def2's scalar-relativistic core potentials, and there is no other relativity, no spin–orbit coupling and no counterpoise correction. The second continuum is C-PCM, with 1.2 times the van der Waals radii (1.32 Å for H, and at least 2.4 Å for metals) and no surface tensions. The values in a vacuum are on the same structures. There most ions with two or more negative charges don't bind their last electrons, which only the basis holds in. CCSD(T) is a composite estimate of its basis limit in a vacuum, with ωB97M-V's solvation energy added: Hartree–Fock in quadruple zeta, MP2's correlation extrapolated from triple and quadruple zeta (both by PySCF), and Psi4's DLPNO-CCSD(T) less its local MP2 in triple zeta, with its normal cut-offs, but for a tight one on pairs and looser ones on triples. The bases are jun-cc-pV(n+d)Z for H, B to F and Al to Cl, cc-pwCVnZ for the d block, and aug-cc-pwCVnZ less its highest diffuse shell for the heavier p block, with core potentials from Cu on. The d block's outer cores and the heavier p block's d shells are correlated, and other cores are frozen. On 14 small reactions of ours, the local approximation was 0.014 eV (0.6% of their mean size) from canonical CCSD(T) on average, and at most 0.04 eV (3%), and bound every complex a little too weakly.", "charges_and_bond_orders": "Charges, Wiberg's bond orders (both in intrinsic atomic orbitals) and frontier levels are ωB97M-V's in SMD. Atoms are numbered by their lines in that point's own structure, and angles are in degrees.", "free_energies": "A free energy adds to each method's energy the zero-point and thermal terms of a rigid rotor and harmonic oscillator, with Grimme's free-rotor entropy for soft modes, at 1 mol/L. Each state is the lowest arrangement that was found for it, with no symmetry number or entropy of conformers, so values are for one bond. Changes of conformer and of hydrogen bonds, the moves of protons away from an intermediate's centre or within the reactants' and products' complexes, and a metal's uptake of water are all taken to be fast.", "barriers_and_rates": "The barrier is the largest rise in free energy along the path, from the separate reactants, their complex, or any intermediate that is reached before that rise's top. B3LYP-D4, with estimated thermal terms, judges which minima off the path are so reached. But where such a minimum seemed deep enough to raise the barrier, and its way in lay within about 30 kJ/mol of that top, ωB97M-V at 25 °C settles it for all methods. Every method's barrier is along the path that is lowest by ωB97M-V, which needn't be its own lowest. Rates are Eyring's, with no tunnelling or recrossing. The continuum is that of pure water at 25 °C at every temperature, which is a rough stand-in for a hot or concentrated bath, and its own entropy is counted in the energy. Bringing molecules together costs a gas's entropy here, so a barrier from the separate reactants probably grows too fast with temperature, by roughly 15 kJ/mol in 100 K, and these rates give no reliable activation energy."}, "known_errors": "These calculations missed their check against measurements, in every method. On 31 measured rates of molecules in water, ωB97M-V's barriers are 13 kJ/mol (17%) off on average, which is over a hundredfold in rate. It orders 49 of 53 clearly different pairs of molecules' rates rightly, but its differences are about as far off as the measured ones are large. Against 19 etch rates of Si, Ge and their compounds, each taken as one site's barrier, it's 27 kJ/mol (30%) off, and orders only 16 of 21 clear pairs rightly, so it doesn't predict selectivities. Its 22 activation energies are 30 kJ/mol (51%) too low on average. No molecule tested an oxidation, fluoride's attack on Si, or any bond of Si or Ge but Si–O, and nothing tested HfO₂, ZrO₂, a low-k film or any III–V compound but AlN. For bonds of Ge, ωB97M-V rightly makes SiGe slower than Si in TMAH, but with a barrier 40 kJ/mol (46%) too high. That of Ge in H₂O₂ is 57 (83%) too high, which wrongly makes it slower than Si there, though it really etches far faster. In our own tests, three new searches in place of the one, with an earlier and less thorough way of following them up, moved 102 barriers by 4 kJ/mol (6%) on average, 13 of them by over 10, and by at most 26. Converging and vibrating the structures again in a triple-zeta basis on every atom moved 21 smaller cases' barriers by 1.2 kJ/mol (1.4%) on average, and by at most 4. The forces leave out the grid's response. Adding it, on a finer grid, moved 34 structures' free energies by 0.3 kJ/mol on average (0.4% of a typical barrier), and by at most 3.", "separate_reactants": {"about": "The zero of every level is the cluster alone at 1 mol/L, and the etchant together with its waters at 1 mol/L, each in the continuum. The etchant's waters are arranged as in a further search, for forms with fewer hydrogen bonds, whose softer vibrations lower the free energy. ", "cluster": {"centre": "Ge2", "centre's_charge": 0.85, "centre's_neighbours": [{"atoms": "Ge2–Si5", "group": "SiH₃, which leaves", "length_ang": 2.409, "bond_order": 0.93, "charge": 0.41}, {"atoms": "Ge2–O1", "group": "OH", "length_ang": 1.83, "bond_order": 0.74, "charge": -0.89, "hydrogen_bonds_accepted": 0, "angle_from_the_leaving_atom": 109}, {"atoms": "Ge2–O3", "group": "OH", "length_ang": 1.83, "bond_order": 0.74, "charge": -0.89, "hydrogen_bonds_accepted": 0, "angle_from_the_leaving_atom": 110}, {"atoms": "Ge2–Si4", "group": "SiH₃", "length_ang": 2.398, "bond_order": 0.96, "charge": 0.44, "angle_from_the_leaving_atom": 123}], "highest_filled_eV": -9.511, "lowest_empty_eV": 0.824}, "etchant_with_its_waters": {"molecules": "F⁻ + 6 H₂O", "highest_filled_eV": -11.14, "imaginary_modes_counted_as_real_per_cm": ["4i"]}}, "mechanism": "direct: no adduct of the new group was found to lie on the path", "lowest_path_found": [{"point": "the reactants' complex", "molecules": "GeSi₂H₈O₂ + F⁻ + 6 H₂O", "free_energy_at_25_C_kJ_per_mol": {"ωB97M-V": 22.2, "PBE0-D3(BJ)": 13.1, "r²SCAN-D4": 10.2, "LC-ωPBE-D3(BJ)": 26.1, "ωB97M-V in C-PCM": 11.7}, "energy_without_thermal_terms_by_ωB97M-V_kJ_per_mol": -65.5, "centre": "Ge2", "centre's_charge": 0.83, "centre's_neighbours": [{"atoms": "Ge2–Si5", "group": "SiH₃, which leaves", "length_ang": 2.407, "bond_order": 0.93, "charge": 0.41}, {"atoms": "Ge2–O1", "group": "OH", "length_ang": 1.827, "bond_order": 0.74, "charge": -0.86, "hydrogen_bonds_accepted": 1, "angle_from_the_leaving_atom": 108}, {"atoms": "Ge2–O3", "group": "OH", "length_ang": 1.826, "bond_order": 0.75, "charge": -0.86, "hydrogen_bonds_accepted": 1, "angle_from_the_leaving_atom": 109}, {"atoms": "Ge2–Si4", "group": "SiH₃", "length_ang": 2.398, "bond_order": 0.96, "charge": 0.44, "angle_from_the_leaving_atom": 123}]}, {"point": "saddle 1", "what": "Between the two ends of its descents, Ge2–F6 forms and Ge2–Si5 breaks.", "unstable_mode_per_cm": "37i", "that_mode_mostly_changes": ["Ge2–Si5"], "free_energy_at_25_C_kJ_per_mol": {"ωB97M-V": 138.9, "PBE0-D3(BJ)": 135.5, "r²SCAN-D4": 134.0, "LC-ωPBE-D3(BJ)": 158.9, "ωB97M-V in C-PCM": 124.5}, "energy_without_thermal_terms_by_ωB97M-V_kJ_per_mol": 58.0, "centre": "Ge2", "centre's_charge": 1.34, "centre's_neighbours": [{"atoms": "Ge2–Si5", "group": "SiH₃, which leaves", "length_ang": 3.705, "bond_order": 0.08, "charge": -0.28}, {"atoms": "Ge2–O1", "group": "OH", "length_ang": 1.796, "bond_order": 0.74, "charge": -0.83, "hydrogen_bonds_accepted": 2, "angle_from_the_leaving_atom": 96}, {"atoms": "Ge2–O3", "group": "OH", "length_ang": 1.793, "bond_order": 0.77, "charge": -0.85, "hydrogen_bonds_accepted": 1, "angle_from_the_leaving_atom": 64}, {"atoms": "Ge2–Si4", "group": "SiH₃", "length_ang": 2.388, "bond_order": 0.91, "charge": 0.44, "angle_from_the_leaving_atom": 72}, {"atoms": "Ge2–F6", "group": "F", "length_ang": 1.808, "bond_order": 0.58, "charge": -0.57, "hydrogen_bonds_accepted": 1, "angle_from_the_leaving_atom": 158}]}, {"point": "intermediate 1", "what": "an intermediate with the bond broken and a new group on the centre", "molecules": "GeSiH₅O₂F + SiH₃⁻ + 6 H₂O", "free_energy_at_25_C_kJ_per_mol": {"ωB97M-V": 126.1, "PBE0-D3(BJ)": 122.2, "r²SCAN-D4": 118.4, "LC-ωPBE-D3(BJ)": 144.3, "ωB97M-V in C-PCM": 111.6}, "energy_without_thermal_terms_by_ωB97M-V_kJ_per_mol": 45.4, "centre": "Ge2", "centre's_charge": 1.35, "centre's_neighbours": [{"atoms": "Ge2–Si5", "group": "SiH₃, which leaves", "length_ang": 4.077, "bond_order": 0, "charge": -0.26}, {"atoms": "Ge2–O1", "group": "OH", "length_ang": 1.791, "bond_order": 0.77, "charge": -0.84, "hydrogen_bonds_accepted": 2, "angle_from_the_leaving_atom": 50}, {"atoms": "Ge2–O3", "group": "OH", "length_ang": 1.78, "bond_order": 0.81, "charge": -0.86, "hydrogen_bonds_accepted": 1, "angle_from_the_leaving_atom": 137}, {"atoms": "Ge2–Si4", "group": "SiH₃", "length_ang": 2.389, "bond_order": 0.92, "charge": 0.43, "angle_from_the_leaving_atom": 68}, {"atoms": "Ge2–F6", "group": "F", "length_ang": 1.8, "bond_order": 0.59, "charge": -0.6, "hydrogen_bonds_accepted": 0, "angle_from_the_leaving_atom": 117}]}, {"point": "saddle 2", "what": "Between the two ends of its descents, H13 moves from O1 to Si5.", "unstable_mode_per_cm": "1027i", "that_mode_mostly_changes": ["O1–H13", "Si5–H13"], "free_energy_at_25_C_kJ_per_mol": {"ωB97M-V": 128.9, "PBE0-D3(BJ)": 120.1, "r²SCAN-D4": 110.2, "LC-ωPBE-D3(BJ)": 141.9, "ωB97M-V in C-PCM": 113.5}, "energy_without_thermal_terms_by_ωB97M-V_kJ_per_mol": 59.3, "centre": "Ge2", "centre's_charge": 1.34, "centre's_neighbours": [{"atoms": "Ge2–Si5", "group": "SiH₃, which leaves", "length_ang": 4.042, "bond_order": 0, "charge": -0.08}, {"atoms": "Ge2–O1", "group": "OH", "length_ang": 1.768, "bond_order": 0.84, "charge": -0.88, "hydrogen_bonds_accepted": 2, "angle_from_the_leaving_atom": 46}, {"atoms": "Ge2–O3", "group": "OH", "length_ang": 1.789, "bond_order": 0.79, "charge": -0.86, "hydrogen_bonds_accepted": 1, "angle_from_the_leaving_atom": 140}, {"atoms": "Ge2–Si4", "group": "SiH₃", "length_ang": 2.39, "bond_order": 0.92, "charge": 0.42, "angle_from_the_leaving_atom": 73}, {"atoms": "Ge2–F6", "group": "F", "length_ang": 1.808, "bond_order": 0.57, "charge": -0.61, "hydrogen_bonds_accepted": 0, "angle_from_the_leaving_atom": 114}], "other_changing_bonds": [{"atoms": "O1–H13", "length_ang": 1.183, "bond_order": 0.44}, {"atoms": "Si5–H13", "length_ang": 1.901, "bond_order": 0.48}]}, {"point": "the products' complex", "molecules": "GeSiH₄O₂F⁻ + SiH₄ + 6 H₂O", "free_energy_at_25_C_kJ_per_mol": {"ωB97M-V": 31.6, "PBE0-D3(BJ)": 38.0, "r²SCAN-D4": 23.1, "LC-ωPBE-D3(BJ)": 42.1, "ωB97M-V in C-PCM": 18.9}, "energy_without_thermal_terms_by_ωB97M-V_kJ_per_mol": -46.3, "centre": "Ge2", "centre's_charge": 1.32, "centre's_neighbours": [{"atoms": "Ge2–Si5", "group": "SiH₄, which leaves", "length_ang": 4.311, "bond_order": 0, "charge": 0.57}, {"atoms": "Ge2–O1", "group": "O", "length_ang": 1.726, "bond_order": 1.01, "charge": -1.0, "hydrogen_bonds_accepted": 2}, {"atoms": "Ge2–O3", "group": "OH", "length_ang": 1.813, "bond_order": 0.73, "charge": -0.88, "hydrogen_bonds_accepted": 1}, {"atoms": "Ge2–Si4", "group": "SiH₃", "length_ang": 2.396, "bond_order": 0.91, "charge": 0.39}, {"atoms": "Ge2–F6", "group": "F", "length_ang": 1.825, "bond_order": 0.54, "charge": -0.62, "hydrogen_bonds_accepted": 0}], "imaginary_modes_counted_as_real_per_cm": ["21i"]}], "barrier": {"at_25_C_kJ_per_mol": {"ωB97M-V": 138.9, "PBE0-D3(BJ)": 135.5, "r²SCAN-D4": 134.0, "LC-ωPBE-D3(BJ)": 158.9, "ωB97M-V in C-PCM": 124.5}, "range_over_the_methods_kJ_per_mol": 34.4, "that_range_as_percent_of_ωB97M-V's_barrier": 25, "by_ωB97M-V_it_runs": "from the separate reactants to saddle 1", "its_parts_by_ωB97M-V_kJ_per_mol": {"energy_in_a_vacuum": -46.1, "the_continuum": 104.1, "zero_point_energy": 12.1, "thermal_enthalpy": -8.1, "minus_T_times_entropy": 76.9}, "the_same_rise_by_the_structures'_B3LYP-D4_kJ_per_mol": 150.3}, "rates": [{"celsius": 25, "barrier_by_ωB97M-V_kJ_per_mol": 138.9, "log10_of_the_rate_per_second_with_1_mol_per_L_of_etchant": {"ωB97M-V": -11.5, "PBE0-D3(BJ)": -10.9, "r²SCAN-D4": -10.7, "LC-ωPBE-D3(BJ)": -15.0, "ωB97M-V in C-PCM": -9.0}, "log10_of_the_dilute_rate_constant_from_the_separate_reactants_by_ωB97M-V_L_per_mol_s": -11.5}, {"celsius": 80, "barrier_by_ωB97M-V_kJ_per_mol": 152.3, "log10_of_the_rate_per_second_with_1_mol_per_L_of_etchant": {"ωB97M-V": -9.7, "PBE0-D3(BJ)": -9.2, "r²SCAN-D4": -8.9, "LC-ωPBE-D3(BJ)": -12.6, "ωB97M-V in C-PCM": -7.5}}], "another_path": {"mechanism": "associative: the centre takes a new group, and the bond breaks afterwards", "points": ["the reactants' complex", {"point": "held point 1", "what": "No lower saddle was found for this part, in which Ge2–F6 forms. In its place this is the structure relaxed with Ge2–F6 held apart, from which DFT falls to the bonded side when it's let go.", "force_left_on_that_bond_eV_per_ang": 0.11, "free_energy_at_25_C_kJ_per_mol": {"ωB97M-V": 55.4, "PBE0-D3(BJ)": 50.5, "r²SCAN-D4": 47.7, "LC-ωPBE-D3(BJ)": 58.9, "ωB97M-V in C-PCM": 43.5}, "energy_without_thermal_terms_by_ωB97M-V_kJ_per_mol": -31.3, "centre": "Ge2", "centre's_charge": 0.85, "centre's_neighbours": [{"atoms": "Ge2–Si5", "group": "SiH₃, which leaves", "length_ang": 2.407, "bond_order": 0.94, "charge": 0.44}, {"atoms": "Ge2–O1", "group": "OH", "length_ang": 1.843, "bond_order": 0.72, "charge": -0.84, "hydrogen_bonds_accepted": 1, "angle_from_the_leaving_atom": 102}, {"atoms": "Ge2–O3", "group": "OH", "length_ang": 1.823, "bond_order": 0.73, "charge": -0.86, "hydrogen_bonds_accepted": 1, "angle_from_the_leaving_atom": 113}, {"atoms": "Ge2–Si4", "group": "SiH₃", "length_ang": 2.414, "bond_order": 0.93, "charge": 0.41, "angle_from_the_leaving_atom": 122}, {"atoms": "Ge2–F6", "group": "F", "length_ang": 3.366, "bond_order": 0, "charge": -0.73, "hydrogen_bonds_accepted": 2, "angle_from_the_leaving_atom": 59}]}, {"point": "intermediate 2", "what": "an adduct", "molecules": "GeSi₂H₈O₂F⁻ + 6 H₂O", "free_energy_at_25_C_kJ_per_mol": {"ωB97M-V": 35.1, "PBE0-D3(BJ)": 36.5, "r²SCAN-D4": 29.4, "LC-ωPBE-D3(BJ)": 43.3, "ωB97M-V in C-PCM": 23.3}, "energy_without_thermal_terms_by_ωB97M-V_kJ_per_mol": -52.5, "centre": "Ge2", "centre's_charge": 0.86, "centre's_neighbours": [{"atoms": "Ge2–Si5", "group": "SiH₃, which leaves", "length_ang": 2.39, "bond_order": 0.94, "charge": 0.42}, {"atoms": "Ge2–O1", "group": "OH", "length_ang": 1.892, "bond_order": 0.62, "charge": -0.87, "hydrogen_bonds_accepted": 1, "angle_from_the_leaving_atom": 98}, {"atoms": "Ge2–O3", "group": "OH", "length_ang": 1.832, "bond_order": 0.71, "charge": -0.85, "hydrogen_bonds_accepted": 1, "angle_from_the_leaving_atom": 117}, {"atoms": "Ge2–Si4", "group": "SiH₃", "length_ang": 2.394, "bond_order": 0.94, "charge": 0.42, "angle_from_the_leaving_atom": 123}, {"atoms": "Ge2–F6", "group": "F", "length_ang": 2.34, "bond_order": 0.18, "charge": -0.68, "hydrogen_bonds_accepted": 2, "angle_from_the_leaving_atom": 77}]}, {"point": "saddle 3", "what": "Between the two ends of its descents, Ge2–Si5 breaks.", "unstable_mode_per_cm": "60i", "that_mode_mostly_changes": ["Ge2–Si5"], "free_energy_at_25_C_kJ_per_mol": {"ωB97M-V": 140.7, "PBE0-D3(BJ)": 137.0, "r²SCAN-D4": 134.8, "LC-ωPBE-D3(BJ)": 162.6, "ωB97M-V in C-PCM": 123.4}, "energy_without_thermal_terms_by_ωB97M-V_kJ_per_mol": 54.0, "centre": "Ge2", "centre's_charge": 1.32, "centre's_neighbours": [{"atoms": "Ge2–Si5", "group": "SiH₃, which leaves", "length_ang": 3.465, "bond_order": 0.14, "charge": -0.27}, {"atoms": "Ge2–O1", "group": "OH", "length_ang": 1.821, "bond_order": 0.71, "charge": -0.81, "hydrogen_bonds_accepted": 2, "angle_from_the_leaving_atom": 168}, {"atoms": "Ge2–O3", "group": "OH", "length_ang": 1.802, "bond_order": 0.74, "charge": -0.81, "hydrogen_bonds_accepted": 2, "angle_from_the_leaving_atom": 71}, {"atoms": "Ge2–Si4", "group": "SiH₃", "length_ang": 2.385, "bond_order": 0.91, "charge": 0.45, "angle_from_the_leaving_atom": 74}, {"atoms": "Ge2–F6", "group": "F", "length_ang": 1.795, "bond_order": 0.59, "charge": -0.59, "hydrogen_bonds_accepted": 0, "angle_from_the_leaving_atom": 84}]}, "intermediate 1", "saddle 2", "the products' complex"], "barrier_at_25_C_kJ_per_mol": {"ωB97M-V": 140.7, "PBE0-D3(BJ)": 137.0, "r²SCAN-D4": 134.8, "LC-ωPBE-D3(BJ)": 162.6, "ωB97M-V in C-PCM": 123.4}}, "net_reaction": {"about": "That bond's reaction with the neutral reagent, between separate molecules in the continuum with no explicit water, each at 1 mol/L but for water, which is pure. Against eight measured equilibria, ωB97M-V's net reactions are 28 kJ/mol (109%) too favourable for the four in which HF replaces a borate's OH, and 6 (47%) off on average for the rest. Against the NBS tables (Wagman et al., J. Phys. Chem. Ref. Data 11, Suppl. 2, 1982), ωB97M-V in SMD hydrates a lone HF 14 kJ/mol (43%) too weakly, and a water 4 kJ/mol (16%) too strongly, which by itself makes the side with HF too high.", "smiles": "F + [OH][Ge]([OH])([SiH3])[SiH3] >> [OH][Ge]([OH])([F])[SiH3] + [SiH4]", "free_energy_at_25_C_kJ_per_mol": {"ωB97M-V": -73.9, "PBE0-D3(BJ)": -56.6, "r²SCAN-D4": -72.8, "LC-ωPBE-D3(BJ)": -64.5, "CCSD(T)": -65.0, "ωB97M-V in C-PCM": -73.4}, "energy_without_thermal_terms_by_ωB97M-V_kJ_per_mol": -66.2}, "other_saddles_or_held_points": {"about": "These are the structures' own B3LYP-D4 energies, with no thermal terms, above the reactants' complex. None is on the paths above.", "list": [{"between": ["the reactants' complex", "an adduct"], "is_a_saddle": true, "energy_kJ_per_mol": 96.5, "changing_bonds_ang": ["Ge–O 2.73", "O–H 1.19", "O–H 1.23"]}]}, "starts_in_the_search": 8485, "series": ["Ge–SiH₃, with OH or SiH₃ on the centre, in which what changes is the number of SiH₃ groups on the centre", "Ge(SiH₃)–SiH₃, with H or OH on the centre, in which what changes is the number of OH groups on the centre", "Ge(SiH₃)–SiH₃, with OH or F on the centre, in which what changes is the number of F groups on the centre", "M(OH)₂ with two M′H₃ groups, one of which leaves, in which what changes is the elements M and M′", "Ge(SiH₃)(OH)₂–SiH₃ with each etchant"], "structures_ang": {"the separate cluster": ["O -0.869 -1.745 0.795", "Ge -0.064 -0.153 0.389", "O 0.074 0.758 1.970", "Si 2.197 -0.765 -0.128", "Si -1.464 1.079 -1.136", "H -1.830 -1.659 0.901", "H -0.764 1.171 2.234", "H 2.761 -1.532 1.010", "H 2.994 0.466 -0.354", "H 2.204 -1.599 -1.355", "H -0.835 2.392 -1.423", "H -1.609 0.303 -2.392", "H -2.795 1.282 -0.510"], "the reactants' complex": ["O -0.402 0.737 1.685", "Ge -0.378 -1.064 1.375", "O 0.398 -1.294 -0.261", "Si 1.218 -1.934 2.940", "Si -2.657 -1.830 1.259", "F -0.901 -0.021 -2.124", "O 0.876 3.345 -0.925", "O 1.360 1.254 -2.725", "O -1.543 1.958 -0.473", "O 2.758 -0.060 -0.635", "O 2.048 1.929 1.216", "O -3.002 -1.396 -2.859", "H -0.903 1.204 0.964", "H -2.211 -0.867 -2.574", "H 0.754 -1.656 4.322", "H 2.525 -1.273 2.703", "H 1.351 -3.399 2.745", "H -3.292 -1.680 2.592", "H -2.683 -3.258 0.855", "H -3.393 -1.014 0.261", "H 1.077 2.695 -1.639", "H 1.327 2.959 -0.138", "H 1.989 0.797 -2.128", "H 0.507 0.775 -2.574", "H -0.784 2.566 -0.627", "H -1.376 1.219 -1.112", "H 3.501 -0.681 -0.648", "H 1.943 -0.606 -0.465", "H 2.459 1.254 0.632", "H 1.192 1.510 1.473", "H -0.131 -0.858 -0.988", "H -3.629 -1.310 -2.126"], "saddle 1": ["O 0.170 0.206 -0.817", "Ge 1.071 0.163 0.736", "O 0.008 -0.643 1.933", "Si 3.394 -0.376 0.606", "Si 1.387 -3.523 0.931", "F 0.889 1.867 1.314", "O -2.389 2.836 -1.194", "O -2.556 0.019 -1.029", "O -2.649 0.167 1.764", "O 0.153 2.516 -2.146", "O 0.701 -2.000 -2.456", "O -1.792 2.801 1.522", "H 0.278 1.068 -1.318", "H 0.254 -1.609 1.846", "H 3.809 -0.871 1.936", "H 3.550 -1.398 -0.449", "H 4.124 0.867 0.250", "H 0.626 -4.773 1.357", "H 1.494 -3.877 -0.553", "H 2.781 -3.993 1.326", "H -2.612 1.885 -1.284", "H -2.207 2.927 -0.227", "H -1.571 -0.039 -0.988", "H -2.843 -0.690 -1.623", "H -1.741 -0.189 1.900", "H -2.796 0.035 0.803", "H 0.734 3.195 -1.770", "H -0.760 2.753 -1.834", "H 0.978 -2.663 -1.797", "H 0.514 -1.202 -1.914", "H -2.167 1.900 1.682", "H -0.831 2.640 1.493"], "intermediate 1": ["O 0.702 0.152 -1.316", "Ge 0.970 1.613 -0.314", "O -0.607 2.165 0.298", "Si 2.678 1.553 1.356", "Si 3.055 -1.890 -0.413", "F 1.377 2.847 -1.558", "O 0.063 -1.822 1.934", "O -2.687 1.626 -1.298", "O -1.441 0.495 2.391", "O -1.196 -1.791 -0.522", "O -3.318 -0.330 0.575", "O -1.171 0.469 -3.321", "H 1.479 -0.506 -1.159", "H -1.369 2.003 -0.335", "H 2.421 0.382 2.219", "H 3.978 1.454 0.659", "H 2.578 2.817 2.124", "H 2.808 -2.347 1.027", "H 4.543 -1.597 -0.264", "H 3.179 -3.277 -1.031", "H -0.367 -1.917 1.048", "H 1.016 -1.813 1.736", "H -2.253 1.169 -2.057", "H -3.049 0.910 -0.730", "H -0.824 -0.269 2.310", "H -1.107 1.146 1.733", "H -0.621 -1.065 -0.844", "H -2.019 -1.347 -0.223", "H -4.151 -0.661 0.940", "H -0.428 0.283 -2.701", "H -2.761 -0.048 1.347", "H -1.478 -0.403 -3.612"], "saddle 2": ["O 0.763 0.165 -1.248", "Ge 0.916 1.601 -0.228", "O -0.693 2.135 0.342", "Si 2.536 1.560 1.530", "Si 3.077 -1.787 -0.670", "F 1.367 2.903 -1.398", "O -0.016 -1.760 2.114", "O -2.688 1.551 -1.374", "O -1.665 0.483 2.380", "O -0.995 -1.824 -0.450", "O -3.310 -0.477 0.420", "O -1.013 0.440 -3.288", "H 1.674 -0.571 -1.079", "H -1.420 1.964 -0.324", "H 2.190 0.439 2.432", "H 3.863 1.355 0.908", "H 2.477 2.856 2.246", "H 4.501 -1.459 -1.072", "H 2.960 -3.197 -1.211", "H 3.278 -2.083 0.803", "H -0.307 -1.869 1.173", "H 0.930 -1.554 2.059", "H -2.187 1.120 -2.107", "H -3.041 0.811 -0.831", "H -1.029 -0.270 2.380", "H -1.280 1.124 1.739", "H -0.438 -1.074 -0.768", "H -1.865 -1.422 -0.241", "H -4.153 -0.853 0.716", "H -0.306 0.287 -2.609", "H -2.846 -0.148 1.233", "H -1.280 -0.446 -3.576"], "the products' complex": ["O 0.718 0.297 -1.262", "Ge 0.736 1.618 -0.152", "O -0.929 2.201 0.264", "Si 2.019 1.631 1.872", "Si 3.208 -1.911 -0.014", "F 1.370 3.035 -1.112", "O -0.495 -1.694 2.166", "O -2.732 1.562 -1.706", "O -2.174 0.536 2.130", "O -0.669 -1.767 -0.551", "O -3.217 -0.721 -0.185", "O -0.710 0.758 -3.416", "H 2.355 -1.440 1.101", "H -1.575 2.037 -0.474", "H 1.886 2.976 2.482", "H 1.490 0.599 2.793", "H 3.437 1.355 1.546", "H 4.262 -2.804 0.532", "H 3.854 -0.753 -0.677", "H 2.392 -2.668 -0.992", "H -0.492 -1.796 1.181", "H 0.423 -1.483 2.395", "H -2.091 1.267 -2.397", "H -2.991 0.733 -1.238", "H -1.540 -0.210 2.240", "H -1.704 1.173 1.544", "H -0.351 -2.535 -1.049", "H -0.097 -0.975 -0.844", "H -2.379 -1.190 -0.402", "H -0.126 0.561 -2.614", "H -3.010 -0.289 0.674", "H -0.870 -0.101 -3.834"], "held point 1": ["O -2.008 0.769 2.079", "Ge -1.222 0.667 0.415", "O 0.483 1.131 0.864", "Si -2.157 2.397 -0.985", "Si -1.467 -1.671 -0.100", "F -0.077 -0.613 -2.480", "O -0.935 -1.079 3.810", "O 2.186 1.685 -1.180", "O 2.340 -1.022 -1.658", "O 1.539 -0.739 2.537", "O 2.522 -2.513 0.733", "O 0.547 1.647 -3.421", "H -2.016 1.672 2.436", "H 1.064 1.376 0.094", "H -1.164 3.485 -1.161", "H -2.528 1.839 -2.309", "H -3.372 2.937 -0.323", "H -2.151 -2.272 1.081", "H -2.356 -1.857 -1.269", "H -0.171 -2.357 -0.269", "H -1.374 -0.405 3.234", "H -1.382 -1.911 3.595", "H 1.613 1.883 -1.956", "H 2.402 0.728 -1.310", "H 2.352 -1.551 -0.830", "H 1.382 -0.950 -1.941", "H 1.227 -0.028 1.922", "H 0.724 -0.976 3.036", "H 1.897 -3.249 0.650", "H 2.127 -1.923 1.428", "H 0.225 0.748 -3.080", "H -0.246 2.154 -3.641"], "intermediate 2": ["O -1.936 0.717 1.956", "Ge -1.221 0.522 0.215", "O 0.450 1.100 0.692", "Si -2.406 2.142 -1.090", "Si -1.539 -1.835 -0.021", "F -0.287 0.068 -1.882", "O -0.870 -0.981 3.769", "O 2.570 1.573 -1.152", "O 2.099 -1.112 -1.704", "O 1.567 -0.661 2.442", "O 2.468 -2.522 0.690", "O 0.838 1.901 -3.345", "H -1.918 1.636 2.266", "H 1.073 1.258 -0.053", "H -1.450 3.065 -1.752", "H -3.213 1.452 -2.128", "H -3.324 2.943 -0.235", "H -2.175 -2.419 1.190", "H -2.443 -2.075 -1.175", "H -0.252 -2.530 -0.257", "H -1.308 -0.354 3.132", "H -1.314 -1.830 3.623", "H 2.072 1.892 -1.936", "H 2.614 0.601 -1.312", "H 2.172 -1.625 -0.867", "H 1.169 -0.777 -1.743", "H 1.221 0.015 1.805", "H 0.771 -0.895 2.972", "H 1.855 -3.272 0.692", "H 2.108 -1.897 1.375", "H 0.335 1.216 -2.823", "H 0.272 2.687 -3.343"], "saddle 3": ["O 1.257 1.235 -0.741", "Ge 1.306 -0.549 -1.109", "O -0.117 -1.017 -0.108", "Si 1.521 -1.073 -3.425", "Si 0.835 -3.971 -1.383", "F 2.741 -1.021 -0.140", "O 1.365 2.075 1.938", "O -1.132 3.351 1.887", "O -2.296 0.935 2.741", "O -2.602 0.273 0.024", "O 0.114 -0.314 2.614", "O -1.243 2.559 -0.792", "H 1.883 1.738 -1.288", "H -0.198 -1.987 -0.298", "H 2.014 0.131 -4.142", "H 2.486 -2.185 -3.547", "H 0.166 -1.440 -3.889", "H 0.506 -4.585 -2.737", "H 2.282 -4.435 -1.287", "H 0.213 -5.054 -0.508", "H 0.636 0.513 2.481", "H 1.411 1.805 0.994", "H -1.206 3.183 0.917", "H 0.540 2.612 1.985", "H -2.838 0.693 3.507", "H -1.625 2.602 2.287", "H -1.766 -0.236 -0.065", "H -2.649 0.476 0.984", "H -1.452 0.416 2.819", "H 0.034 -0.671 1.702", "H -1.831 1.795 -0.581", "H -0.354 2.144 -0.838"]}, "run_times": ["search by a learned potential (OrbMol-v2) plus a model of solvation (32 atoms): 811 s on 32 vCPUs (Intel Xeon).", "convergence of saddles, with the descents to their ends, by B3LYP-D4 in C-PCM water, in PySCF, 6 runs (32 atoms): 239 to 1,352 s each on 16 vCPUs (AMD EPYC).", "relaxation of the lowest candidates by B3LYP-D4 in C-PCM water, in PySCF, 4 runs (32 atoms): 595 to 740 s each on 16 vCPUs (AMD EPYC, Intel Xeon).", "vibrations by B3LYP-D4 in C-PCM water, in PySCF, 8 runs (32 atoms): 857 to 1,140 s each on 32 vCPUs (AMD EPYC, Intel Xeon).", "search by a learned potential (OrbMol-v2) plus a model of solvation, 2 runs (13 to 19 atoms): 35 to 645 s each on 16 vCPUs (AMD EPYC).", "relaxation of the lowest candidates by B3LYP-D4 in C-PCM water, in PySCF, 5 runs (2 to 19 atoms): 12 to 289 s each on 4 vCPUs (AMD EPYC, Intel Xeon).", "vibrations by B3LYP-D4 in C-PCM water, in PySCF, 2 runs (13 to 19 atoms): 110 to 385 s each on 16 vCPUs (AMD EPYC, Intel Xeon).", "search by a learned potential (OrbMol-v2) plus a model of solvation, 3 runs (2 to 10 atoms): 11 to 65 s each on 4 vCPUs (AMD EPYC).", "vibrations by B3LYP-D4 in C-PCM water, in PySCF, 3 runs (2 to 10 atoms): 7 to 150 s each on 4 vCPUs (AMD EPYC).", "def2-TZVPD single points in PySCF, in four functionals in SMD water, and in ωB97M-V also in C-PCM and a vacuum, 8 runs (32 atoms): 768 to 1,297 s each on 8 vCPUs (AMD EPYC, Intel Xeon).", "def2-TZVPD single points in PySCF, in four functionals in SMD water, and in ωB97M-V also in C-PCM and a vacuum, 5 runs (2 to 19 atoms): 11 to 246 s each on 4 vCPUs (AMD EPYC)."]}